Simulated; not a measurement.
{"formula": "MgZr2Ga", "space_group": "P4/mmm", "property": "Bader charges", "method": {"name": "r²SCAN, with Bader's analysis of an all-electron density by linearised augmented plane waves (LAPW), on the structure that was relaxed by PAW", "program": "The DFT code, after a first analysis in the DFT code", "known_error": "LAPW is used since a first analysis by PAW showed a very flat density between the atoms. There a small change of the density can create, remove or multiply the electrons outside the atoms, and the DFT code warns that even a small error or strain can change an atom's charge by over 1 e. We give no figure for LAPW's own error, and these values are for one functional, one volume and one k-mesh, and for its default basis. A larger basis can still change or remove a faint maximum."}, "notes": ["A Bader charge is not an oxidation state: in a salt it's usually smaller, and in an alloy it also counts how the atoms share the space.", "Our own script averages the atoms' charges, and gives any maximum of the density on a bond between two like atoms of a non-metal or metalloid to those atoms.", "Electrons between the atoms, as in an electride, count as an atom's unless the density has a maximum there."], "values": {"mean_charges_e": {"Mg": 1.42, "Zr": 0.27, "Ga": -1.9}, "mean_basin_volumes_Å3": {"Mg": 6.6, "Zr": 22.1, "Ga": 28.7}, "electrons_outside_the_atoms_per_formula_unit": 0.06}, "structure": {"cell": {"a": 4.362, "c": 4.197}, "sites": [["Mg", "1a", 0, 0, 0], ["Zr", "2e", 0, 0.5, 0.5], ["Ga", "1c", 0.5, 0.5, 0]], "relaxed_in": "r²SCAN", "starting_structure": "a calculated one from the Alexandria database"}, "ground_state": {"method": "r²SCAN", "program": "dft", "energy_above_hull_meV_per_atom": 117, "magnetic_order": "none", "kind_of_order_is_decided_in_this_method": false}, "notes_on_the_results": {"notes": ["The density has maxima away from the nuclei, whose 0.06 electrons per formula unit belong to no atom.", "Those maxima are faint: on the way to a nearby nucleus the density falls by at most 0.1%. The charges of a formula unit's atoms add up to the electrons outside the atoms, and so depend on them too.", "A run by PAW on the same build, with a cutoff of 700 eV, has 0.06 electrons per formula unit outside the atoms, and the same charges within 0.01 e."]}, "run_times": {"this_property": ["r²SCAN single point with Bader charges (4 atoms, 2,592 k-points): 25 s on 4 vCPUs (Intel Xeon).", "r²SCAN all-electron LAPW single point with Bader charges (4 atoms, 2,592 k-points): 56 s on 4 vCPUs (Intel Xeon).", "r²SCAN single point with Bader charges (4 atoms, 2,592 k-points, 700 eV cutoff): 24 s on 4 vCPUs (Intel Xeon).", "Together these used 7.0 vCPU-minutes."]}}